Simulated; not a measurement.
{"formula": "MgHf2O5", "space_group": "Cmcm", "property": "electronic permittivity and Born charges", "method": {"name": "HSE06 perturbation theory, with the ions held, on the structure from r²SCAN", "program": "dft", "known_error": "In our tests of HSE06 on 19 crystals without moments, the electronic permittivity was typically 2% from the measured one, and at worst 35% too low."}, "notes": ["Those differ slightly, which adds to the error of any difference between the runs, and can by itself fail a check.", "The indices and the reflectance, at normal incidence, hold well below the gap and above the vibrations, and the polarisability is by Clausius and Mossotti's relation. A single permittivity is a mean over directions, and the single index and the reflectance follow from the mean electronic permittivity. The principal indices are listed lowest first, and the birefringence is their spread.", "Tensors have x along a and y in the plane of a and b, and a Born tensor is that of the atom at its site's listed position, with a row for each direction of the field. An element's sites are numbered in the structure's order.", "The structure's stability wasn't tested in HSE06.", "The values leave out spin–orbit coupling.", "The remaining notes are on the crystal's structure and ground state.", "The gap in r²SCAN is typically 20 to 30% too narrow, by our tests."], "caution": "Some of these results are doubtful; see the notes after them.", "structure": {"cell": {"a": 3.953, "b": 10.297, "c": 10.407}, "sites": [["Mg", "4c", 0, 0.1854, 0.25], ["Hf", "8f", 0, 0.1369, 0.5684], ["O", "4c", 0, 0.7717, 0.25], ["O", "8f", 0, 0.0491, 0.1136], ["O", "8f", 0, 0.3063, 0.0672]], "relaxed_in": "r²SCAN", "starting_structure": "a guess, made by putting other elements into another crystal's structure, and relaxing or resizing it with learned potentials"}, "values": {"electronic_permittivity": 3.39, "refractive_index": 1.84, "principal_refractive_indices": [1.816, 1.835, 1.874], "birefringence": 0.058, "reflectance_below_the_gap": 0.088, "electronic_polarisability_Å3_per_formula_unit": 11.2, "electronic_permittivity_tensor": [[3.37, 0, 0], [0, 3.51, 0], [0, 0, 3.3]], "born_charges_e": [{"site": "Mg", "mean": 2.17, "tensor": [[1.88, 0, 0], [0, 2.18, 0], [0, 0, 2.46]]}, {"site": "Hf", "mean": 4.71, "tensor": [[4.78, 0, 0], [0, 4.98, 0.32], [0, 0.6, 4.38]]}, {"site": "O1", "mean": -2.37, "tensor": [[-1.85, 0, 0], [0, -1.68, 0], [0, 0, -3.57]]}, {"site": "O2", "mean": -2.16, "tensor": [[-1.03, 0, 0], [0, -3.22, 0.23], [0, 0.15, -2.22]]}, {"site": "O3", "mean": -2.46, "tensor": [[-3.77, 0, 0], [0, -2.0, -0.41], [0, -0.22, -1.6]]}]}, "ground_state": {"method": "r²SCAN", "program": "dft", "energy_above_hull_meV_per_atom": 42, "magnetic_order": "none"}, "notes_on_the_results": {"notes": ["The field's k-mesh was a little too coarse. So HSE06's response is corrected by two thirds of the change that r²SCAN shows from that mesh to a converged one, since HSE06's electronic permittivity changed by about that share in our tests. Uncorrected, the mean electronic permittivity is 3.37."]}, "run_times": {"this_property": ["HSE06 single point (16 atoms, 12 k-points): 11 s on 16 vCPUs (AMD EPYC).", "HSE06 DFPT permittivity and Born charges with their ground state (16 atoms, 12 k-points): 6.1 min on 16 vCPUs (AMD EPYC).", "r²SCAN DFPT permittivity and Born charges with their ground state (16 atoms, 12 k-points): 2.1 min on 4 vCPUs (AMD EPYC).", "r²SCAN DFPT permittivity and Born charges with their ground state (16 atoms, 48 k-points, further k-points of its own for the field's response): 12 s on 16 vCPUs (AMD EPYC).", "Together these used 1.9 vCPU-hours."]}}